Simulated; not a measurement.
{"formula": "Sr2MgSi2O7", "space_group": "P-42_1m", "property": "relaxed structure and ground state", "method": {"name": "LDA", "program": "dft", "in_general": "The crystal is relaxed with density functional theory in a plane-wave PAW code, using LDA, the local density approximation, with spin. DFT starts from a learned potential's guess (PET-MAD or PET-OMat) where that lies near the starting structure, and from the starting structure too where the guess goes far. A few collinear magnetic orders are tried wherever a moment survives, and the relaxation keeps the starting symmetry unless such an order lowers it. All this is at 0 K, for perfectly ordered crystals, without zero-point energy, spin–orbit coupling, a Hubbard U or long-range dispersion forces.", "caveats": ["Its PAW files were made for PBE, and in tests two programs' LDA formation energies typically differed by 0.01 eV per atom, and by 0.02 in oxides."]}, "structure": {"cell": {"a": 7.913, "c": 5.071}, "sites": [["Sr", "4e", 0.1649, 0.6649, 0.4925], ["Mg", "2a", 0, 0, 0], ["Si", "4e", 0.3605, 0.8605, 0.0565], ["O", "2c", 0, 0.5, 0.8333], ["O", "4e", 0.3603, 0.8603, 0.7408], ["O", "8f", 0.0795, 0.1883, 0.7974]], "relaxed_in": "LDA", "starting_structure": "a measured one from the Crystallography Open Database", "before_relaxation": {"space_group": "P-42_1m", "cell": {"a": 8.011, "c": 5.164}, "sites": [["Sr", "4e", 0.1659, 0.6659, 0.4926], ["Mg", "2a", 0, 0, 0], ["Si", "4e", 0.3647, 0.8647, 0.0542], ["O", "2c", 0, 0.5, 0.842], ["O", "4e", 0.3616, 0.8616, 0.7494], ["O", "8f", 0.0788, 0.1947, 0.8111]]}}, "values": {"volume_Å3_per_atom": 13.23, "density_g_per_cm3": 3.85, "formation_energy_eV_per_atom": -3.322, "band_gap_eV": 4.64, "least_direct_gap_eV": 4.91, "magnetic_order": "none"}, "measured": ["Measured at 293 K: a = 8.011 Å and c = 5.164 Å (Endo et al., Inorganic Chemistry, 2010; COD 4317123). The relaxed volume is 4.2% smaller. In the measured cell, the relaxed fractional coordinates put every atom within 0.09 Å of its measured place."], "notes_on_the_results": {"notes": ["Relaxed Sr₂MgSi₂O₇: space group P-42_1m, 24 atoms in the primitive cell, 13.23 Å³ per atom, 3.85 g/cm³", "Neighbours: Sr has 8 O at 2.51 to 2.73 Å. Mg has 4 O at 1.92 Å [MgO₄ tetrahedron, angles 107 to 115°]. Si has 4 O (1 at 1.60, 2 at 1.62 and 1 at 1.66 Å) [SiO₄ tetrahedron, angles 102 to 117°]. O1 has 2 Si at 1.66 Å (141° apart) and 2 Sr at 2.53 Å. O2 has 1 Si at 1.60 Å and 3 Sr (1 at 2.52 and 2 at 2.69 Å). O3 has 1 Si at 1.62 Å, 1 Mg at 1.92 Å and 2 Sr at 2.51 and 2.73 Å. The shortest Mg–Si distance is 3.07 Å, Sr–Si 3.11 Å, Si–Si 3.12 Å, Sr–Sr 3.69 Å and Sr–Mg 3.87 Å.", "Formation energy: −3.322 eV per atom, from fcc Sr (space group Fm-3m), hcp Mg (space group P6_3/mmc), Si (space group Fd-3m) and O₂ molecules.", "Magnetism: no moments survive from a start with parallel spins.", "Band gap (LDA): 4.64 eV, indirect, from a point near k = (0.12, 0.12, 0.5) to Γ. The least direct gap is 4.91 eV, at Γ. Here k is in the reciprocal axes of the conventional cell."]}, "run_times": {"this_calculation": ["LDA single point, 2 runs (24 atoms): 13 s (128 k-points) and 35 s (45 k-points, spin-polarised) on 4 vCPUs.", "LDA relaxation (24 atoms, 45 k-points, 6 steps): 22 s on 4 vCPUs (Intel Xeon).", "LDA single point with band energies, 2 runs (24 atoms, 45 k-points): 21 s (bands at 38 k-points) and 42 s (bands at 13 k-points) on 4 vCPUs.", "Together these used 8.9 vCPU-minutes."]}}